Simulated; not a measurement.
{"formula": "CsTaCl2F4", "space_group": "P4_2/mcm", "property": "electric field gradients and quadrupole couplings", "method": {"name": "r²SCAN", "program": "dft", "known_error": "In our tests on 74 crystals, 83 quadrupole couplings of various elements lay typically 10% from the measured ones, and within 25% four times in five, though small ones can be far off."}, "notes": ["The gradients are for atoms at rest. Vzz is the tensor's principal value of largest size. A coupling is the size of eQVzz/h, for the isotope's tabulated quadrupole moment Q (Stone, IAEA, INDC(NDS)-0833, 2021).", "Spin–orbit coupling is left out, which can move the gradients at and beside Ta. In our tests it moved some heavy elements' by next to nothing, and Bi's in Bi₂Se₃ by over half.", "The remaining notes are on the crystal's structure and ground state.", "The gap of a halide in r²SCAN is typically 25 to 35% too narrow, by our tests.", "With spin–orbit coupling a gap in r²SCAN is usually too narrow, so it needn't be nearer the real one than the gap without."], "values": {"sites": {"Cs": {"Vzz_1e21_V_per_m2": -6.11, "asymmetry": 0.0, "isotope": "133Cs", "quadrupole_coupling_size_MHz": 0.507, "highest_NQR_line_MHz": 0.109}, "Ta": {"Vzz_1e21_V_per_m2": 37.7, "asymmetry": 0.05, "isotope": "181Ta", "quadrupole_coupling_size_MHz": 2893, "highest_NQR_line_MHz": 620}, "Cl": {"Vzz_1e21_V_per_m2": 9.12, "asymmetry": 0.21, "Vzz_axis": "at right angles to c (towards a neighbouring Ta)", "isotope": "35Cl", "quadrupole_coupling_size_MHz": 18.0, "highest_NQR_line_MHz": 9.07}, "F": {"Vzz_1e21_V_per_m2": 3.86, "asymmetry": 0.44}}}, "structure": {"cell": {"a": 5.847, "c": 11.959}, "sites": [["Cs", "2b", 0, 0, 0.25], ["Ta", "2c", 0.5, 0.5, 0], ["Cl", "4i", 0.2136, 0.2136, 0], ["F", "8o", 0.3381, 0.3381, 0.3871]], "relaxed_in": "r²SCAN", "starting_structure": "a calculated one, made by putting other elements into a structure from the Materials Project or the Crystallography Open Database and relaxing it with the learned potential PET-OMat"}, "ground_state": {"method": "r²SCAN", "program": "dft", "energy_above_hull_meV_per_atom": 26, "magnetic_order": "none"}, "notes_on_the_results": {"notes": ["By Löwdin's projections, Cl's p orbital along the axis of Vzz holds 1.69 electrons, and the two across it 1.85 each on average. These counts move charge from anions to cations, so they compare only between sites with like neighbours, and to about 0.03 electron. In our tests an imbalance of under 0.2 electron followed the gradient poorly."]}, "run_times": {"this_property": ["r²SCAN single point with electric field gradients (16 atoms, 100 k-points): 14 s on 4 vCPUs (AMD EPYC).", "r²SCAN single point (16 atoms, 100 k-points): 17 s on 4 vCPUs (AMD EPYC).", "Together these used 2.1 vCPU-minutes."]}}